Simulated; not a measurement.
{"formula": "La2Ni3PdGa2", "space_group": "P3m1", "property": "optical response and colour of a metal", "method": {"name": "r²SCAN", "program": "dft", "known_error": "In our tests on 21 metals, its reflectance near 633 nm missed the measured one by 4 percentage points in the median, but by 19 to 28 in copper, TiN and AuAl₂, and in an earlier test by 38 in VN."}, "notes": ["The spectrum is that of independent particles, without local fields or spin–orbit coupling. The free electrons' damping isn't calculated, but taken as 0.1 eV. The transitions between bands are smeared by 0.1 eV, and their lifetimes, which would smooth peaks and dips, are left out.", "A reflectance is a flat surface's at normal incidence, and the colour is that of its mirror reflection in daylight. They and ε are means over polarisations. The film is free-standing and has that mean ε, and the sunlight is AM1.5G. The sphere is far smaller than the wavelength, and a value for a range is a mean over photon energy. The dip is the lowest clear local minimum from 390 to 750 nm, and its place is only rough.", "r²SCAN misplaces the f levels of La, so the transitions from or to them are unreliable.", "The lowest plasmon is taken as the first energy at which ε₁ rises through zero with an ε₂ under 2, or under 5 if that zero is sharp. The strongest peak of energy loss can lie far higher. Over 8 eV ε₁ often grazes zero, so the plasmon can be many eV wide, and another zero could have counted. Its energy hasn't been tested against measurement."], "structure": {"cell": {"a": 4.237, "c": 9.719}, "sites": [["La", "1a", 0, 0, 0], ["La", "1b", "1/3", "2/3", 0.4895], ["Ni", "1a", 0, 0, 0.2817], ["Ni", "1a", 0, 0, 0.6917], ["Ni", "1b", "1/3", "2/3", 0.203], ["Pd", "1b", "1/3", "2/3", 0.8052], ["Ga", "1c", "2/3", "1/3", 0.2438], ["Ga", "1c", "2/3", "1/3", 0.7278]], "relaxed_in": "r²SCAN", "starting_structure": "a calculated one from the Open Quantum Materials Database"}, "values": {"unscreened_plasma_energy_of_free_electrons_eV": 4.47, "least_unscreened_plasma_energy_over_polarisations_eV": 3.28, "polarisation_of_plasmon_and_onset": "across c", "lowest_plasmon_eV": 12.54, "interband_onset_eV": null, "reflectance_percent": {"450 nm": 49, "550 nm": 55, "633 nm": 54, "650 nm": 52}, "permittivity_at_633_nm": {"ε1": -1.1, "ε2": 18}, "dip_in_reflectance": {"wavelength_nm": 690, "reflectance_percent": 50}, "interband_ε2": {"0.5 eV": 62, "0.75 eV": 35, "1 eV": 23, "1.25 eV": 16, "1.5 eV": 15, "2 eV": 18, "3 eV": 11, "5 eV": 6.3}, "plasmonic_quality_−ε1/ε2_at_633_nm": 0.06, "colour_CIELAB": {"L*": 79, "a*": -2, "b*": 5, "C*": 6}, "sunlight_absorbed_by_an_opaque_piece_percent": 41, "daylight_through_a_10_nm_film_percent": 28, "width_of_hyperbolic_range_eV": 0.0, "absorption_of_a_small_sphere_in_water_um2_per_um3": {"400 to 700 nm": 20, "700 to 1350 nm": 6.9}, "mean_interband_ε2_from_800_to_2500_nm": 27}, "ground_state": {"method": "r²SCAN", "program": "dft", "energy_above_hull_meV_per_atom": 39, "magnetic_order": "none"}, "notes_on_the_results": {"notes": ["The free electrons' plasma energy is 4.47 eV (5.0 across c and 3.3 along c). The plasmon is given for light polarised across c, where the crystal conducts best. With the transitions between bands, the lowest plasmon lies at 12.54 eV, where that polarisation's ε₁ rises through zero and ε₂, with the free electrons' part, is 0.96.", "For light polarised across c, the ε₂ of the transitions between bands is already over 1 at 0.3 eV, the lowest energy that is looked at, so no onset is given. A clear window, in which it stays under 1 just above the plasmon, is looked for only where the plasmon lies under 5 eV.", "At 633 nm, by axis, ε is −4.1 + 19i across c and 5.1 + 17i along c. Depending on the polarisation, it reflects 57% across c and 46% along c, a contrast of 11 points.", "The absorption of a small sphere of it in water has no strong, clear peak between 0.5 and 5 eV, but rises to 76 μm² per μm³ by 5 eV. The sphere's plasmon needs ε₁ near −3.5 and a small ε₂.", "From 1.12 eV to 3.32 eV, ε₁ is negative for one polarisation and positive for another, and that is the widest of several such stretches. But to count as hyperbolic it has to be larger in size than ε₂ in both, and no such range is 0.05 eV wide. Within that stretch it comes nearest at 2.12 eV, where ε is −6.4 + 16i across c and 5.2 + 16i along c."]}, "run_times": {"this_property": ["r²SCAN single point with independent-particle optics (8 atoms, 500 k-points, 151 bands, k·p interpolation between the k-points): 2.4 min on 4 vCPUs (AMD EPYC)."]}}